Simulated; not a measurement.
{"formula": "ErFe6Ga6", "space_group": "Immm", "property": "relaxed structure and formation energy", "method": {"name": "r²SCAN", "program": "our DFT code", "known_error": "On magnetic metals in our tests, it missed measured formation enthalpies by 0.08 eV per atom and volumes by 2% on average. Its competing phases and elements may have used one too. Put on one zero, their energies agreed within 0.13 meV per atom in nine of ten, but about one magnetic run in fifty ended in another state."}, "notes": ["A learned potential took the relaxation's first steps, and DFT finished it. No distortion of lower symmetry was looked for, except any that an order of spins or orbitals brings, so the crystal may be unstable against one.", "The hull is built from a list of measured and predicted phases of these elements, in the same method. Most of those were relaxed by a learned potential and then loosely by DFT, which in a few left the potential's cell as it was.", "The states at the Fermi level are averaged over about 0.1 eV.", "A label such as Fe1 counts that element's sites, in the structure's order.", "Our list of phases has no other structure of this formula, so none was compared.", "Er is calculated as trivalent, with its 4f electrons held in the core, so their moment and levels are left out. Its PAW file is pslibrary's, regenerated with an added f projector that was set by agreement with VASP.", "Holding 4f in the core leaves false steps in formation energy from one lanthanide to the next. The energy above the hull mostly cancels these steps. r²SCAN puts the magnetic metals Cr, Fe and Co too low in energy beside many of their compounds, so one that has been made can seem unstable, most of all where that element is among its competing phases. In our tests, the formation energies of CoSb, Co₂P, Zr₂Co, HfCo₂, FeGe, FeSi and Cr₃Si lay about 0.1 to 0.2 eV per atom above measured ones, but those of Pt's alloys with Cr or Fe (CrPt₃, FePt, FePt₃ and Fe₃Pt) lay about as far below. A frozen 4f shell overstates the lanthanides' contraction. In our r²SCAN tests against measured cells, insulators' volumes were typically 2% too large with Pr or Nd and 1 to 2% too small with Dy to Tm, against 0.5% too large with Y, La or Lu.", "r²SCAN can give a metal moments that are too large, or that the real one lacks, and can choose the wrong order."], "structure": {"cell": {"a": 5.001, "b": 8.524, "c": 8.6}, "sites": [["Er", "2a", 0, 0, 0], ["Fe", "4h", 0, 0.258, 0.5], ["Fe", "8k", 0.25, 0.25, 0.25], ["Ga", "4g", 0, 0.333, 0], ["Ga", "4i", 0, 0, 0.345], ["Ga", "4j", 0.5, 0, 0.1862]], "relaxed_in": "r²SCAN", "before_relaxation": {"source": "a calculated one from the Materials Project", "space_group": "Immm", "cell": {"a": 5.026, "b": 8.489, "c": 8.654}, "sites": [["Er", "2a", 0, 0, 0], ["Fe", "4h", 0, 0.2562, 0.5], ["Fe", "8k", 0.25, 0.25, 0.25], ["Ga", "4g", 0, 0.3335, 0], ["Ga", "4i", 0, 0, 0.3432], ["Ga", "4j", 0.5, 0, 0.1796]]}}, "values": {"formation_energy_eV_per_atom": -0.284, "energy_above_hull_meV_per_atom": 0, "band_gap_eV": 0.0, "states_at_fermi_level_per_eV_per_atom": 0.39, "unenhanced_sommerfeld_coefficient_mJ_per_K2_per_mol_of_atoms": 0.93, "density_g_per_cm3": 8.34, "volume_Å3_per_atom": 14.1, "magnetic_order_without_4f_moments": "ferromagnetic", "kind_of_order_is_decided_in_this_method": true, "net_moment_without_4f_moments_μB_per_formula_unit": 13.05, "dimensions_of_bonding": 3, "is_polar": false, "nearest_neighbours_Å": {"Fe–Fe": 2.49, "Fe–Ga": 2.53, "Er–Ga": 2.84}, "neighbours": {"Er": "8 Ga (2 at 2.84 and 6 at 2.97 Å) and 12 Fe (4 at 3.24 and 8 at 3.28 Å)", "Fe1": "4 Fe at 2.49 Å, 6 Ga (2 at 2.57, 2 at 2.61 and 2 at 2.62 Å) and 2 Er at 3.24 Å [distorted icosahedron]", "Fe2": "4 Fe (2 at 2.49 and 2 at 2.50 Å), 6 Ga (2 at 2.53, 2 at 2.59 and 2 at 2.60 Å) and 2 Er at 3.28 Å [icosahedron]", "Ga1": "6 Fe (4 at 2.59 and 2 at 2.62 Å), 1 Er at 2.84 Å and 7 Ga (1 at 2.85, 2 at 3.05 and 4 at 3.17 Å)", "Ga2": "6 Fe (2 at 2.57 and 4 at 2.60 Å), 7 Ga (1 at 2.67, 2 at 2.85 and 4 at 3.17 Å) and 1 Er at 2.97 Å", "Ga3": "6 Fe (4 at 2.53 and 2 at 2.61 Å), 5 Ga (2 at 2.85, 2 at 3.05 and 1 at 3.20 Å) and 2 Er at 2.97 Å"}, "lowest_mixture_of_other_formulas": [{"formula": "Fe3Ga", "space_group": "Pm-3m", "share_of_atoms": 0.538, "formation_energy_eV_per_atom": -0.126, "structure_is_from": "the Materials Project"}, {"formula": "ErFeGa5", "space_group": "P4/mmm", "share_of_atoms": 0.404, "formation_energy_eV_per_atom": -0.387, "structure_is_by_analogy": true}, {"formula": "ErGa2", "space_group": "P6/mmm", "share_of_atoms": 0.058, "formation_energy_eV_per_atom": -0.731, "structure_is_from": "the Materials Project"}], "energy_above_that_mixture_meV_per_atom": -17}, "notes_on_the_results": {"notes": ["The formation energy is relative to hcp Er (taken without spin, though weak 5d moments would lower it by about 20 meV per atom), ferromagnetic bcc Fe and α-Ga.", "The relaxed crystal is itself among the listed phases, one from the Materials Project, and the Materials Project or the COD lists a sample in its space group."]}, "run_times": {"relaxation_and_ground_state": ["The learned potential PET-OMat, first guess at the structure, which DFT may not use (13 atoms): 7 s on 4 vCPUs (Intel Xeon).", "Our DFT code, r²SCAN single point, 2 runs (13 atoms): 13 s (48 k-points, spin-polarised) and 16 s (256 k-points, light settings) on 4 vCPUs (AMD EPYC).", "Our DFT code, r²SCAN single point, 15 runs (spin-polarised): from 13 s (13 atoms, 256 k-points, light settings) to 3.1 min (52 atoms, 144 k-points) on 16 vCPUs (AMD EPYC), summing to 11 min.", "Our DFT code, r²SCAN relaxation, 5 runs (spin-polarised): from 17 s (13 atoms, 256 k-points, 5 steps) to 2.8 min (52 atoms, 64 k-points, 5 steps) on 16 vCPUs (AMD EPYC), summing to 5.4 min.", "Our DFT code, r²SCAN single point (13 atoms, 256 k-points, spin-polarised, light settings): 72 s on 16 vCPUs (AMD EPYC).", "Our DFT code, r²SCAN single point with band energies (13 atoms, 576 k-points, bands at 228 k-points, spin-polarised): 41 s on 16 vCPUs (AMD EPYC).", "Together these used 4.9 vCPU-hours."]}}